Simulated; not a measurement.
{"formula": "RbC6HO4Cl2·2H2O", "space_group": "P2_1/c", "property": "band gap under pressure", "method": {"name": "r²SCAN+rVV10, from cells of slightly less and more volume with the shape and atoms relaxed, at 0 K", "program": "dft", "known_error": "In our tests of r²SCAN on nine mostly stiff crystals without moments, the gap's dE/d ln V was on average 1.0 eV from the measured one and its dE/dP 7 meV per GPa, though a soft crystal's error per GPa can be many times that."}, "notes": ["The remaining notes are on the crystal's structure and ground state.", "The gap in r²SCAN+rVV10 is typically 20 to 30% too narrow, by our tests."], "caution": "Some of these results are doubtful; see the notes after them.", "structure": {"cell": {"a": 9.117, "b": 6.693, "c": 17.188, "beta": 116.3}, "sites": [["Rb", "4e", 0.174, 0.04, 0.1434], ["H", "4e", 0.0608, 0.1271, 0.4418], ["H", "4e", 0.091, 0.6439, 0.0407], ["H", "4e", 0.2275, 0.5119, 0.1757], ["H", "4e", 0.3704, 0.0553, 0.7693], ["H", "4e", 0.5474, 0.5905, 0.8243], ["C", "4e", 0.2906, 0.6851, 0.4738], ["C", "4e", 0.2933, 0.7434, 0.8962], ["C", "4e", 0.4053, 0.2416, 0.9492], ["C", "4e", 0.4045, 0.1848, 0.5257], ["C", "4e", 0.4344, 0.6824, 0.8935], ["C", "4e", 0.4547, 0.6701, 0.5561], ["O", "4e", 0.0586, 0.6281, 0.0868], ["O", "4e", 0.1649, 0.6336, 0.4787], ["O", "4e", 0.2817, 0.1218, 0.5321], ["O", "4e", 0.3233, 0.0729, 0.7065], ["O", "4e", 0.4336, 0.6182, 0.8219], ["O", "4e", 0.4528, 0.595, 0.6219], ["Cl", "4e", 0.1115, 0.7374, 0.8026], ["Cl", "4e", 0.2217, 0.2381, 0.8568]], "relaxed_in": "r²SCAN+rVV10", "starting_structure": "a measured one from the Crystallography Open Database"}, "values": {"gap_slope_with_pressure_meV_per_GPa": -47.8, "gap_slope_with_log_volume_eV": 0.92, "least_direct_gap_slope_with_log_volume_eV": 0.93, "hydrostatic_bulk_modulus_GPa": 19.3}, "ground_state": {"method": "r²SCAN+rVV10", "program": "dft", "energy_above_hull_meV_per_atom": 229, "band_gap_eV": 1.29, "magnetic_order": "none"}, "notes_on_the_results": {"notes": ["With 2% less and more volume (steps of 0.02 in ln V), and the shape and atoms relaxed, the pressure changes by +0.41 and −0.36 GPa, which is a bulk modulus of 19.3 GPa. Each 1% of volume changes a by 0.11%, b by 0.64% and c by 0.29%, and the angles too.", "The r²SCAN+rVV10 gap changes by −18 meV when squeezed and by +19 meV when stretched, so dE/d ln V is 0.92 eV and dE/dP is −47.8 meV per GPa.", "The gap stays direct, so the least direct gap has nearly the same slope.", "A slope of under 1 eV in the volume is within the method's error, so even its sign is unsure.", "The remaining notes are on the crystal's structure and ground state.", "Its volume ends 6% smaller than in the measured structure from which it began."]}, "run_times": {"this_property": ["r²SCAN+rVV10 relaxation in a fixed cell, 7 runs (80 atoms, 50 k-points): from 20 s (1 step) to 3.0 min (9 steps) on 16 vCPUs, summing to 14 min.", "r²SCAN+rVV10 single point with band energies, 3 runs (80 atoms, 12 k-points, bands at 36 k-points): 32 to 41 s each on 16 vCPUs (Intel Xeon), summing to 1.9 min.", "Together these used 4.2 vCPU-hours."]}}